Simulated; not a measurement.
{"material": "amorphous SiO₂/largely crystalline HfO₂ with an oxide layer of 75% Nd and 25% Mo", "family": "dipole layers between amorphous silica and largely crystalline hafnia", "design": {"dopant": "Nd", "codopant": "Mo", "share": 25}, "added_cations_1e14_per_cm2": {"Mo": 1.81, "Nd": 5.44}, "method": "Learned potentials made this structure. NEP89 quenched the two films, and PET-MAD relaxed them, and then, with every mass set to 25 u, melted the middle of the stack at 5000 K, held it at 3200 K for 4.5 ps, cooled it to 1400 K in 9 ps and then to 100 K, and relaxed it. r²SCAN in our DFT code at 500 eV (PAW, Γ point, dipole correction) then relaxed it for up to 12 steps, towards 0.12 eV/Å. Atoms tagged 0 stayed where the potentials put them, and those tagged 2 moved as one body. The undoped stacks' and crystalline oxides' values were calculated beforehand in our DFT code, with the same PAW files. A threshold shift is the vacuum step of a blank, which is the same stack with a layer of HfO₂, less this stack's. The learned potential is poor for open 4f shells, so it melted La in place of Nd, and only the DFT relaxation tells the two apart. There Nd is trivalent, with its 4f electrons held in the core, so their levels are left out of the gap.", "check_against_measurements": "This method missed its check: for six elements, differences between mean shifts were 0.32 V off, where 0.25 was allowed and predicting no change gives 0.44. That supports a large change's direction, and not its size. The other quantities are unchecked. No measured shift was compared for Mo. No measured shift was compared for Nd.", "limits": "There is no silicon channel, gate metal or fixed charge, and the layer was put at the interface by hand. The potentials have no explicit long-range electrostatics. PET-MAD's energies favour large dipoles more than r²SCAN's do, so it probably exaggerates differences between layers. The slab's free faces can set its gap. The melt's height is fixed by an assumed volume for each oxide, which the added thickness mostly repeats.", "note": "This is one small glass. Its step scatters from glass to glass by 0.6 to 1.2 V, depending on the layer, so only the mean of many is a prediction. A state's shares are as our DFT code divides it among the atoms, and another division would give other shares.", "caution": "Some of these results are doubtful; see the notes after them.", "zero_of_the_shifts": "The blank only adds HfO₂ to HfO₂, which should shift nothing, yet its vacuum step lies 0.26 ± 0.05 V from that of the stack with no layer, for an unknown cause. So the zero of these shifts is unsure by about that much, and those from the blank were mostly more negative than the measured ones.", "threshold_shift_of_all_cells_V": {"mean": -0.444, "standard_error": 0.076, "cells": 126, "mean_from_the_stack_with_no_layer": -0.181}, "r2SCAN": {"vacuum_step_hafnia_less_silica_eV": -2.048, "slab_gap_eV": 2.512, "highest_filled_state_shares": {"Si": 0.03, "O": 0.96, "Hf": 0.0, "Mo": 0.0, "Nd": 0.01}, "lowest_empty_state_shares": {"Si": 0.0, "O": 0.34, "Hf": 0.02, "Mo": 0.61, "Nd": 0.03}, "threshold_shift_V": -0.354, "largest_force_left_eV_per_angstrom": 1.051, "dopants": {"Mo": {"effective_coordination_number": 3.74, "oxygen_bond_angstrom": 1.79, "share_of_its_oxygens_on_Si": 0.11, "share_of_its_oxygens_on_Hf": 0.33}, "Nd": {"effective_coordination_number": 5.6, "oxygen_bond_angstrom": 2.396, "share_of_its_oxygens_on_Si": 0.59, "share_of_its_oxygens_on_Hf": 0.34}}, "Si_O_Si_bridges": 39, "oxygens_on_one_Si": 18, "O_O_bonds": 0}, "structure_from_the_learned_potentials": {"cell_angstrom": [10.5, 10.5, 30.0], "elements": "Si O O O O O Si Si Si O O Si O O O O Si O Si O O Si Si O O O Si O O Si O O Si Si O Si O Si O O Si Si Si O O O O O Si O O O O O O O O O Si O O O Si O Si O Si O O O Si O Hf Hf Hf O O O O O O O O O O O O Hf Hf Hf O O Hf Hf Hf O Hf Hf O Hf Hf O O O O O Hf O O O Hf Hf O Hf O O O Hf O Hf O O O O O O O O Hf O O O O O O Hf Hf Hf O Hf O O O O O O Mo O O Mo O Nd Nd O O O O Nd O O O Nd O Nd O Nd O", "tags": "11100010111010010101100000010100011110001100100101010010101101101001010122221122211221111112112221212121112211112111221221111222221221212221112211111111111111111111111", "positions_angstrom": [[9.195, 5.22, 11.541], [8.946, 5.289, 9.968], [5.176, 9.818, 10.305], [1.648, 9.165, 5.733], [3.771, 7.743, 5.355], [7.476, 1.032, 5.996], [9.751, 0.922, 15.732], [8.667, 5.42, 8.409], [3.829, 5.569, 15.778], [8.35, 7.639, 18.894], [5.699, 3.76, 13.502], [5.131, 8.196, 6.142], [10.431, 4.77, 15.813], [7.151, 5.95, 8.289], [3.136, 3.356, 7.298], [7.736, 5.237, 15.773], [9.757, 3.975, 6.387], [6.133, 3.988, 10.854], [4.71, 3.02, 7.27], [1.054, 10.357, 19.194], [1.684, 4.014, 9.701], [0.182, 9.459, 6.349], [2.316, 7.725, 6.051], [6.136, 0.165, 8.018], [9.752, 8.157, 6.012], [8.655, 4.036, 7.575], [6.038, 0.501, 6.458], [2.679, 10.046, 11.083], [9.465, 2.635, 5.582], [1.325, 3.473, 11.222], [4.958, 1.707, 6.332], [1.26, 6.576, 5.632], [10.224, 6.617, 6.197], [3.968, 9.034, 10.984], [1.484, 1.863, 11.604], [5.583, 2.545, 10.331], [7.855, 4.966, 12.422], [5.891, 5.716, 7.3], [1.317, 1.88, 8.6], [0.708, 3.971, 7.104], [6.51, 10.42, 9.588], [6.234, 4.712, 12.299], [0.189, 0.71, 8.759], [9.818, 6.382, 7.768], [9.543, 7.133, 16.636], [0.458, 9.828, 7.925], [9.933, 0.17, 5.633], [6.738, 1.405, 10.254], [9.016, 1.282, 6.349], [4.394, 2.099, 11.298], [6.062, 6.858, 6.126], [0.105, 0.196, 10.269], [9.345, 1.273, 7.97], [4.539, 5.926, 8.192], [3.594, 7.754, 10.013], [2.402, 7.455, 7.661], [9.866, 6.574, 12.101], [9.585, 5.311, 5.458], [1.258, 0.226, 11.481], [2.295, 4.111, 12.324], [4.741, 8.423, 7.713], [4.44, 8.502, 12.457], [9.154, 5.529, 16.465], [5.104, 2.772, 8.815], [4.212, 7.008, 13.109], [5.697, 9.625, 5.636], [1.774, 3.389, 8.169], [10.334, 4.021, 11.732], [5.662, 4.224, 6.7], [5.091, 4.877, 16.536], [3.788, 7.325, 8.468], [7.772, 9.486, 9.892], [4.541, 4.606, 24.205], [8.041, 9.859, 24.223], [6.29, 1.942, 23.108], [8.041, 0.827, 22.831], [1.005, 7.611, 18.977], [2.866, 4.485, 14.999], [6.292, 8.564, 24.592], [4.542, 3.353, 22.62], [8.044, 8.608, 22.638], [8.009, 10.134, 18.868], [8.431, 1.735, 15.183], [6.288, 5.754, 24.638], [6.287, 0.508, 24.644], [9.699, 9.966, 20.776], [6.218, 9.996, 20.63], [4.601, 8.676, 20.474], [2.661, 6.39, 19.011], [4.679, 3.598, 20.528], [6.341, 4.625, 19.964], [4.541, 0.826, 22.823], [9.911, 6.294, 19.272], [1.035, 3.646, 20.459], [4.54, 9.86, 24.22], [1.04, 0.827, 22.824], [1.04, 4.608, 24.211], [8.009, 3.569, 20.498], [4.543, 8.606, 22.637], [8.609, 8.91, 17.101], [8.039, 4.606, 24.209], [1.013, 5.021, 18.847], [2.79, 0.51, 24.641], [4.464, 7.354, 18.934], [6.322, 7.51, 20.988], [0.993, 2.349, 18.948], [2.792, 7.196, 23.118], [9.787, 3.314, 24.584], [6.344, 2.21, 20.992], [2.716, 2.286, 20.976], [6.319, 0.955, 19.223], [1.058, 8.891, 20.585], [9.794, 8.566, 24.594], [7.964, 8.794, 20.549], [8.045, 2.222, 19.028], [4.379, 6.732, 14.746], [8.041, 6.082, 22.825], [9.79, 1.945, 23.112], [8.786, 5.09, 18.045], [9.792, 7.197, 23.119], [2.792, 5.755, 24.638], [2.746, 7.428, 20.933], [9.844, 2.247, 20.951], [7.467, 9.04, 13.369], [2.934, 9.929, 20.766], [2.792, 3.315, 24.576], [1.036, 3.354, 22.626], [9.792, 0.509, 24.645], [2.791, 1.943, 23.107], [8.04, 3.354, 22.623], [9.685, 4.758, 20.607], [9.79, 5.755, 24.638], [1.042, 6.079, 22.824], [3.077, 4.746, 20.174], [1.041, 8.605, 22.637], [9.774, 0.899, 19.327], [1.041, 9.861, 24.219], [6.291, 7.197, 23.117], [6.289, 3.312, 24.578], [2.786, 0.925, 19.411], [4.566, 2.271, 19.074], [9.815, 7.442, 21.003], [4.542, 6.079, 22.82], [2.791, 8.567, 24.591], [5.34, 6.07, 12.363], [4.253, 2.103, 15.658], [7.669, 0.209, 13.885], [4.259, 9.788, 15.694], [0.588, 1.708, 15.37], [4.383, 0.614, 16.713], [0.509, 9.894, 12.592], [1.039, 5.636, 13.656], [6.575, 3.182, 15.602], [2.688, 1.038, 17.352], [6.871, 8.376, 16.732], [2.879, 6.08, 17.012], [8.489, 0.787, 12.499], [3.656, 2.429, 13.284], [4.51, 10.278, 18.693], [2.652, 6.758, 12.851], [6.17, 1.056, 17.124], [6.398, 6.41, 17.845], [9.73, 0.482, 17.296], [1.564, 3.289, 16.723], [6.098, 0.983, 14.012], [9.139, 8.908, 11.571], [9.141, 9.932, 15.195]]}, "structure_after_r2SCAN": {"cell_angstrom": [10.5, 10.5, 30.0], "elements": "Si O O O O O Si Si Si O O Si O O O O Si O Si O O Si Si O O O Si O O Si O O Si Si O Si O Si O O Si Si Si O O O O O Si O O O O O O O O O Si O O O Si O Si O Si O O O Si O Hf Hf Hf O O O O O O O O O O O O Hf Hf Hf O O Hf Hf Hf O Hf Hf O Hf Hf O O O O O Hf O O O Hf Hf O Hf O O O Hf O Hf O O O O O O O O Hf O O O O O O Hf Hf Hf O Hf O O O O O O Mo O O Mo O Nd Nd O O O O Nd O O O Nd O Nd O Nd O", "tags": "11100010111010010101100000010100011110001100100101010010101101101001010122221122211221111112112221212121112211112111221221111222221221212221112211111111111111111111111", "positions_angstrom": [[9.334, 5.348, 11.526], [9.0, 5.336, 9.968], [5.124, 9.998, 10.174], [1.648, 9.165, 5.733], [3.771, 7.743, 5.355], [7.476, 1.032, 5.996], [10.631, 1.864, 15.509], [8.667, 5.42, 8.409], [4.465, 5.915, 15.627], [8.99, 8.317, 18.79], [5.829, 4.088, 13.39], [5.131, 8.196, 6.142], [11.013, 5.267, 15.794], [7.151, 5.95, 8.289], [3.136, 3.356, 7.298], [8.381, 5.708, 15.779], [9.757, 3.975, 6.387], [6.269, 4.057, 10.723], [4.71, 3.02, 7.27], [1.828, 11.127, 18.934], [1.741, 4.068, 9.667], [0.182, 9.459, 6.349], [2.316, 7.725, 6.051], [6.136, 0.165, 8.018], [9.752, 8.157, 6.012], [8.655, 4.036, 7.575], [6.038, 0.501, 6.458], [2.678, 10.101, 11.091], [9.465, 2.635, 5.582], [1.449, 3.583, 11.205], [4.958, 1.707, 6.332], [1.26, 6.576, 5.632], [10.224, 6.617, 6.197], [4.003, 9.164, 10.9], [1.565, 1.993, 11.566], [5.641, 2.596, 10.328], [7.977, 5.063, 12.393], [5.891, 5.716, 7.3], [1.317, 1.88, 8.6], [0.708, 3.971, 7.104], [6.544, 10.49, 9.584], [6.349, 4.894, 12.091], [0.189, 0.71, 8.759], [9.818, 6.382, 7.768], [10.199, 7.593, 16.693], [0.458, 9.828, 7.925], [9.933, 0.17, 5.633], [6.816, 1.478, 10.213], [9.016, 1.282, 6.349], [4.567, 2.211, 11.443], [6.062, 6.858, 6.126], [0.182, 0.21, 10.285], [9.345, 1.273, 7.97], [4.539, 5.926, 8.192], [3.609, 7.832, 10.001], [2.402, 7.455, 7.661], [9.98, 6.733, 12.064], [9.585, 5.311, 5.458], [1.316, 0.366, 11.51], [2.449, 4.294, 12.237], [4.741, 8.423, 7.713], [4.658, 8.716, 12.329], [9.768, 6.002, 16.509], [5.104, 2.772, 8.815], [4.515, 7.225, 12.952], [5.697, 9.625, 5.636], [1.774, 3.389, 8.169], [10.495, 4.194, 11.761], [5.662, 4.224, 6.7], [5.799, 5.25, 16.298], [3.788, 7.325, 8.468], [7.764, 9.512, 9.929], [5.349, 5.47, 24.032], [8.849, 10.723, 24.05], [7.099, 2.806, 22.935], [8.849, 1.691, 22.657], [1.771, 8.38, 18.794], [3.369, 4.868, 14.995], [7.1, 9.428, 24.419], [5.35, 4.217, 22.447], [8.853, 9.472, 22.464], [9.017, 10.882, 18.478], [9.39, 2.556, 14.653], [7.097, 6.617, 24.464], [7.096, 1.372, 24.471], [10.488, 10.823, 20.59], [7.107, 10.813, 20.338], [5.402, 9.464, 20.266], [3.422, 7.153, 18.844], [5.451, 4.37, 20.373], [7.069, 5.432, 19.733], [5.349, 1.69, 22.65], [10.652, 7.089, 19.103], [1.836, 4.51, 20.349], [5.348, 10.724, 24.047], [1.848, 1.691, 22.65], [1.849, 5.472, 24.037], [8.804, 4.427, 20.265], [5.351, 9.47, 22.463], [9.183, 9.424, 16.952], [8.847, 5.47, 24.035], [1.742, 5.786, 18.684], [3.599, 1.374, 24.468], [5.247, 8.082, 18.784], [7.104, 8.372, 20.851], [1.926, 3.121, 18.957], [3.6, 8.06, 22.944], [10.595, 4.178, 24.41], [7.139, 3.078, 20.828], [3.597, 3.103, 20.845], [7.117, 1.793, 18.998], [1.833, 9.705, 20.377], [10.602, 9.43, 24.42], [8.798, 9.614, 20.356], [8.802, 2.968, 18.901], [4.948, 7.011, 14.518], [8.85, 6.946, 22.652], [10.598, 2.809, 22.939], [9.431, 5.654, 18.118], [10.6, 8.061, 22.945], [3.601, 6.619, 24.465], [3.532, 8.25, 20.751], [10.626, 3.097, 20.751], [8.378, 9.519, 13.615], [3.696, 10.732, 20.618], [3.6, 4.178, 24.402], [1.844, 4.218, 22.453], [10.6, 1.373, 24.472], [3.599, 2.807, 22.933], [8.848, 4.218, 22.45], [10.49, 5.614, 20.524], [10.599, 6.618, 24.465], [1.85, 6.943, 22.651], [3.83, 5.542, 20.039], [1.849, 9.469, 22.463], [10.608, 1.773, 19.11], [1.849, 10.725, 24.046], [7.1, 8.061, 22.943], [7.098, 4.176, 24.404], [3.584, 1.717, 19.276], [5.375, 3.016, 18.916], [10.619, 8.289, 20.808], [5.35, 6.943, 22.646], [3.599, 9.431, 24.417], [5.538, 6.293, 12.042], [5.044, 2.513, 15.36], [8.608, 0.798, 13.761], [4.905, 10.257, 15.723], [1.562, 2.317, 14.876], [5.133, 1.192, 16.576], [0.55, 10.126, 12.684], [1.294, 5.785, 13.519], [7.219, 3.684, 15.177], [3.489, 1.816, 17.215], [7.477, 8.821, 16.595], [3.758, 6.608, 16.933], [8.937, 1.247, 12.13], [3.772, 2.792, 13.402], [5.264, 10.992, 18.568], [2.938, 6.97, 12.888], [6.938, 1.729, 16.951], [6.972, 6.859, 17.663], [10.755, 2.343, 17.075], [2.098, 3.838, 16.734], [7.031, 1.456, 14.076], [9.253, 9.042, 11.518], [9.947, 10.8, 15.498]]}, "notes_on_the_results": {"known_limit": "Where our DFT code holds a lanthanide's 4f shell in the core, it uses pslibrary's PAW files with an added f projector. That projector was set by agreement with VASP, so a repeat in VASP isn't wholly independent. "}, "run_times": ["melt and quench of 2 cells with the learned potential PET-MAD, 64 runs (167 atoms): 3,159 to 6,174 s each on 4 vCPUs (AMD EPYC).", "r²SCAN relaxation in our DFT code, 128 runs (167 atoms): 173 to 892 s each on 16 vCPUs (AMD EPYC, Intel Xeon).", "HSE06 single point in our DFT code, 4 runs (167 atoms): 528 to 905 s each on 16 vCPUs (AMD EPYC)."]}